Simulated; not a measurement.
{"formula": "CoNiPt4", "space_group": "P4/mmm", "property": "magnetic ground state among collinear orders", "method": {"name": "r²SCAN", "program": "dft", "known_error": "On metals of V to Ni other than oxides and halides in our tests, it told rightly whether a magnet has a net moment or is an antiferromagnet in 82 of 96, made strong magnets' net moments 14% too large on average, and gave moments to 13 of 22 that have no magnetic order. Its competing phases and elements may have used any of our builds. Put on one zero, their energies agreed within 0.13 meV per atom in nine of ten, but about one magnetic run in fifty ended in another state."}, "notes": ["The moments are spins alone, and a site's is that within a sphere whose radius is about 0.4 of its atom's shortest bond.", "A label such as Pt1 counts that element's sites, in the structure's order.", "The values with spin–orbit coupling rest on a further run, with no atom moved and the spins started along c. All the others leave it out.", "Moments that are too large can reverse the polarisation's sign, as they do in iron.", "r²SCAN puts the magnetic metals Cr, Fe and Co too low in energy beside many of their compounds, so one that has been made can seem unstable, most of all where that element is among its competing phases.", "In our tests r²SCAN made most magnetic metals' net moments too large, a few by over half. A weak moment can be several times too large, and even a large one may not be real."], "caution": "Some of these results are doubtful; see the notes after them.", "structure": {"cell": {"a": 2.722, "c": 11.287}, "sites": [["Co", "1a", 0, 0, 0], ["Ni", "1d", 0.5, 0.5, 0.5], ["Pt", "2g", 0, 0, 0.3451], ["Pt", "2h", 0.5, 0.5, 0.1588]], "relaxed_in": "r²SCAN", "starting_structure": "a calculated one from the Alexandria database"}, "values": {"magnetic_order": "ferromagnetic", "kind_of_order_is_decided_in_this_method": true, "net_moment_μB_per_formula_unit": 4.54, "magnetisation_T": 0.63, "site_moments_μB": {"Co": 2.27, "Ni": 1.09, "Pt1": 0.35, "Pt2": 0.36}, "spin_polarisation_at_fermi_level_percent": -56, "with_spin_orbit": {"sizes_of_spin_moments_μB": {"Co": 2.24, "Ni": 1.05, "Pt": 0.33}, "net_spin_moment_μB_per_formula_unit": 4.37}, "without_it_on_the_same_k_points": {"sizes_of_spin_moments_μB": {"Co": 2.27, "Ni": 1.1, "Pt": 0.35}, "net_spin_moment_μB_per_formula_unit": 4.55}, "list_of_orders": [{"order": "parallel spins", "energy_meV_per_magnetic_atom": 0}, {"order": "spins opposed in none of the Co–Co pairs at 2.72 Å, none of the Ni–Ni pairs at 2.72 Å and half of the Co–Ni pairs at 5.96 Å", "energy_meV_per_magnetic_atom": 12.5}, {"order": "Co opposed to Ni (spins opposed in none of the Co–Co pairs at 2.72 Å, none of the Ni–Ni pairs at 2.72 Å and all of the Co–Ni pairs at 5.96 Å)", "energy_meV_per_magnetic_atom": 23}, {"order": "spins opposed in all of the Co–Co pairs at 2.72 Å, none of the Ni–Ni pairs at 2.72 Å and half of the Co–Ni pairs at 5.96 Å", "energy_meV_per_magnetic_atom": 96}]}, "ground_state": {"method": "r²SCAN", "program": "dft", "energy_above_hull_meV_per_atom": 4}, "notes_on_the_results": {"notes": ["By their coarse meshes of k-points, the list's energies can be several meV off.", "The polarisation is averaged over about 0.1 eV, and is negative since it favours the minority spin.", "This is the lowest state found from nine collinear starts. The list's distances and energies, per Co or Ni atom, are from rougher runs with fewer k-points, on the structure relaxed from parallel spins. With the two compared states relaxed and with the full k-points, the best other state lies 5.0 meV per Co or Ni atom higher. The list leaves out further states, from +33 up."]}}